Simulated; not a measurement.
{"formula": "ZnAl2Se4", "space_group": "I-4", "property": "point defect", "of": {"defect": "interstitial H"}, "method": {"name": "HSE06 supercell at one k-point, with the atoms held where r²SCAN left them after a search in PBEsol, and corrected for its size", "program": "VASP 6.6.1, with our DFT code for the band gap and the permittivities, and pydefect 0.10.1 for the correction", "known_error": "Hydrogen's levels were 0.09 eV from measured ones on average in eight semiconductors, though in wide gaps it came out deep where a shallow state is also seen."}, "notes": ["Charges from +1 to −1 were calculated, in a supercell of 56 atoms whose images lie 11.1 Å apart. There, at one mean-value k-point, away from Γ, VASP relaxed nine defect structures with PBEsol, and then, with r²SCAN, the best at each charge that the defect held. A relaxation stops, often at its first step in the second functional, once it is predicted to gain under 4 meV more in the first or 8 meV in the second, and that gain is counted. One that runs out of steps may have up to 50 meV left. The size correction (after Kumagai and Oba) uses a static permittivity of 8.3 to 8.4 by axis.", "Only its likeliest places were calculated, so a lower one may have been missed. Only the nearest neighbours are listed, so longer bonds may be left out.", "The remaining notes are on the crystal's structure and ground state.", "The gap in r²SCAN is typically 20 to 30% too narrow, by our tests."], "caution": "Some of these results are doubtful; see the notes after them.", "structure": {"cell": {"a": 5.571, "c": 10.909}, "sites": [["Zn", "2a", 0, 0, 0], ["Al", "2b", 0, 0, 0.5], ["Al", "2c", 0, 0.5, 0.25], ["Se", "8g", 0.2385, 0.2511, 0.6313]], "relaxed_in": "r²SCAN", "starting_structure": "a measured one from the Crystallography Open Database"}, "values": {"host_band_gap_eV": 3.3, "stable_charges": [1, -1], "transition_levels": [{"charges": "+1/-1", "above_valence_band_eV": 1.98, "below_conduction_band_eV": 1.32}]}, "ground_state": {"method": "r²SCAN", "program": "our DFT code", "energy_above_hull_meV_per_atom": 0, "magnetic_order": "none"}, "notes_on_the_results": {"notes": ["VASP then ran HSE06 on four of the defect's structures and on the perfect cell, with the atoms held. Those are the states that were stable in r²SCAN or might become so, and the hybrid hasn't tested any other charge. The valence-band top is the perfect cell's highest level, moved by r²SCAN's step from its k-point to the true top, and the gap of 3.3 eV is HSE06's by our DFT code.", "As the Fermi level rises through the gap, the defect's charge goes from +1 to −1. (+1/−1) lies 1.98 eV above the valence-band top and 1.32 eV below the conduction-band bottom. It takes more than one electron at once (negative U), and there the charge 0 lies 0.97 eV higher.", "Counting from the valence-band top, the study from r²SCAN's energies, in the same gap, has (+1/−1) at 1.90 eV.", "At a charge of +1, it has 1 Se at 1.50 Å. At a charge of −1, it has 2 Al at 1.74 Å.", "HSE06 often makes so wide a gap too narrow, by a few tenths of an eV or, in the widest, by over 2 eV, so levels may lie further from one edge or both than is given, and one just inside the true gap may be missed.", "The remaining notes are on the crystal's structure and ground state.", "Only estimates put some other structures of this formula higher, so one may still be lower. They rest partly on a stored DFT result in our DFT code's r²SCAN+rVV10, shifted by a fit to the scale of our DFT code's r²SCAN, and partly on a structure that a learned potential relaxed, and DFT didn't."]}, "run_times": {"this_property": ["Our DFT code, r²SCAN single point (7 atoms, 4×4×4 k-mesh): 7 s on 4 vCPUs (Intel Xeon 6975P-C).", "Our DFT code, HSE06 single point with band energies (7 atoms, 4×4×4 k-mesh, bands at 2 k-points): 39 s on 16 vCPUs (Intel Xeon).", "Our DFT code, r²SCAN single point with band energies (7 atoms, 128 k-points, bands at 4 k-points): 8 s on 4 vCPUs (Intel Xeon 6975P-C).", "Our DFT code, r²SCAN DFPT Γ-point phonons, permittivity and Born charges with their ground state (7 atoms, 5×5×5 k-mesh, further k-points of its own for the field's response): 28 s on 16 vCPUs (AMD EPYC).", "pydefect, finite-size charge corrections, 17 runs: 2 to 4 s each on 4 vCPUs (AMD EPYC), summing to 46 s.", "Its runs, timed or not, include those on the perfect crystal, and the semilocal search for the defect's structures."]}}